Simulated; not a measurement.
{"formula": "BaMg3(CO3)4", "space_group": "R32", "property": "band gap under pressure", "method": {"name": "r²SCAN, from cells of slightly less and more volume with the shape and atoms relaxed, at 0 K", "program": "dft", "known_error": "In our tests of r²SCAN on nine mostly stiff crystals without moments, the gap's dE/d ln V was on average 1.0 eV from the measured one and its dE/dP 7 meV per GPa, though a soft crystal's error per GPa can be many times that."}, "notes": ["The remaining notes are on the crystal's structure and ground state.", "The gap in r²SCAN is typically 20 to 30% too narrow, by our tests."], "values": {"gap_slope_with_pressure_meV_per_GPa": 16.0, "gap_slope_with_log_volume_eV": -1.49, "least_direct_gap_slope_with_log_volume_eV": -2.02, "hydrostatic_bulk_modulus_GPa": 93.0}, "structure": {"cell": {"a": 9.638, "c": 8.129}, "sites": [["Ba", "3a", 0, 0, 0], ["Mg", "9d", 0.5488, 0, 0], ["C", "3b", 0, 0, 0.5], ["C", "9e", 0.4496, 0, 0.5], ["O", "9e", 0.5855, 0, 0.5], ["O", "9e", 0.8659, 0, 0.5], ["O", "18f", 0.0121, 0.2164, 0.2007]], "relaxed_in": "r²SCAN", "starting_structure": "a calculated one from the Alexandria database"}, "ground_state": {"method": "r²SCAN", "program": "dft", "energy_above_hull_meV_per_atom": 36, "band_gap_eV": 5.49, "magnetic_order": "none"}, "notes_on_the_results": {"notes": ["With 2% less and more volume (steps of 0.02 in ln V), and the shape and atoms relaxed, the pressure changes by +1.94 and −1.78 GPa, which is a bulk modulus of 93.0 GPa. Each 1% of volume changes a by 0.19% and c by 0.62%.", "The r²SCAN gap changes by +28 meV when squeezed and by −32 meV when stretched, so dE/d ln V is −1.49 eV and dE/dP is 16.0 meV per GPa.", "The least direct gap changes by +39 meV when squeezed and by −42 meV when stretched, so its dE/d ln V is −2.02 eV and its dE/dP is 21.8 meV per GPa."]}, "run_times": {"this_property": ["r²SCAN relaxation in a fixed cell, 5 runs (20 atoms, 176 k-points): from 12 s (2 steps) to 27 s (6 steps) on 16 vCPUs (AMD EPYC), summing to 94 s.", "r²SCAN single point with band energies, 3 runs (20 atoms, 54 k-points, bands at 34 k-points): 17 to 42 s each on 4 vCPUs (AMD EPYC), summing to 76 s.", "Together these used 30 vCPU-minutes."]}}